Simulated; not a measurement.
{"formula": "HfOs", "space_group": "Pm-3m", "property": "Bader charges", "method": {"name": "r²SCAN, with Bader's analysis of the density", "program": "our DFT code", "known_error": "In our tests on over 100 crystals, our DFT code's and VASP's mean charges of an element differed by 0.01 e in the median, and by about 0.3 e at most, in perchlorates, where our DFT code's match a calculation with all the electrons."}, "notes": ["A Bader charge is not an oxidation state: in a salt it's usually smaller, and in an alloy it also counts how the atoms share the space.", "Our own script averages the atoms' charges, and gives any maximum of the density on a bond between two like atoms of a non-metal or metalloid to those atoms.", "Electrons between the atoms, as in an electride, count as an atom's unless the density has a maximum there.", "The values leave out spin–orbit coupling."], "structure": {"cell": {"a": 3.244}, "sites": [["Hf", "1a", 0, 0, 0], ["Os", "1b", 0.5, 0.5, 0.5]], "relaxed_in": "r²SCAN", "starting_structure": "a measured one from the Crystallography Open Database"}, "values": {"mean_charges_e": {"Hf": 1.71, "Os": -1.71}, "mean_basin_volumes_Å3": {"Hf": 12.0, "Os": 22.1}}, "ground_state": {"method": "r²SCAN", "program": "our DFT code", "energy_above_hull_meV_per_atom": 0, "magnetic_order": "none"}, "run_times": {"this_property": ["Our DFT code, r²SCAN single point with Bader charges (2 atoms, 6,912 k-points): 7 s on 4 vCPUs (AMD EPYC)."]}}